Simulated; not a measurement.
{"formula": "K2Cd2IrO6", "space_group": "C2/m", "property": "band gap", "method": {"name": "HSE06, without phonons or spin–orbit coupling", "program": "dft", "known_error": "In our one test on a magnet of a 4d or 5d metal HSE06's gap was about 2 eV wider than the measured one, and in 44 magnetic insulators of 3d metals it missed by 0.7 eV on average."}, "notes": ["Whether the gap is direct is judged in the zone of the magnetic cell, which is twice as large as the crystal's primitive cell and folds its bands.", "Spin–orbit coupling, which is left out, may change this gap.", "The remaining notes are on the crystal's structure and ground state.", "The magnetic orders were compared without spin–orbit coupling, which is strong on Ir, and can change which is lowest.", "r²SCAN can choose the wrong magnetic order, or give one to a crystal that really has none."], "caution": "Some of these results are doubtful; see the notes after them.", "structure": {"cell": {"a": 5.811, "b": 9.668, "c": 6.418, "beta": 108.76}, "sites": [["K", "4g", 0, 0.177, 0], ["Cd", "4h", 0, 0.3382, 0.5], ["Ir", "2c", 0, 0, 0.5], ["O", "4i", 0.2168, 0, 0.3212], ["O", "8j", 0.2012, 0.1442, 0.678]], "relaxed_in": "r²SCAN", "starting_structure": "a calculated one from the Alexandria database"}, "values": {"band_gap_eV": 1.6, "gap_type": "indirect", "least_direct_gap_eV": 1.64, "band_gap_with_spin_orbit_eV": null}, "ground_state": {"method": "r²SCAN", "program": "dft", "energy_above_hull_meV_per_atom": 35, "band_gap_eV": 0.57, "band_gap_with_spin_orbit_eV": 0.51, "magnetic_order": "antiferromagnetic"}, "notes_on_the_results": {"notes": ["HSE06 can hold up moments and open a false gap in a compound of a 4d or 5d metal that is really a metal, as many ruthenates and molybdates are.", "HSE06 with spin–orbit coupling isn't set up here for magnets. The change that the coupling makes in r²SCAN would leave a gap of 1.54 eV, but what it does to this partly filled shell there needn't hold in HSE06."]}, "run_times": {"this_property": ["HSE06 single point with band energies (22 atoms, 30 k-points, bands at 9 k-points, spin-polarised): 70 s on 16 vCPUs (Intel Xeon)."]}}